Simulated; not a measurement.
{"formula": "AgHfF5", "space_group": "Immm", "property": "electric field gradients and quadrupole couplings", "method": {"name": "r²SCAN", "program": "dft", "known_error": "In our tests on 74 crystals, 83 quadrupole couplings of various elements lay typically 10% from the measured ones, and within 25% four times in five, though small ones can be far off."}, "notes": ["The gradients are for atoms at rest. Vzz is the tensor's principal value of largest size. A coupling is the size of eQVzz/h, for the isotope's tabulated quadrupole moment Q (Stone, IAEA, INDC(NDS)-0833, 2021). A site's number counts its element's sites in the structure's order.", "Spin–orbit coupling is left out, which can move the gradients at and beside Hf. In our tests it moved some heavy elements' by next to nothing, and Bi's in Bi₂Se₃ by over half.", "The remaining notes are on the crystal's structure and ground state.", "r²SCAN puts Cu's and Ag's filled d levels too high, so such a compound's gap is typically 1 to 2 eV too narrow, and can close."], "values": {"sites": {"Ag": {"Vzz_1e21_V_per_m2": 7.35, "asymmetry": 0.63}, "Hf": {"Vzz_1e21_V_per_m2": 34.3, "asymmetry": 0.12, "Vzz_axis": "along a (towards a neighbouring F)", "isotope": "177Hf", "quadrupole_coupling_size_MHz": 2797, "highest_NQR_line_MHz": 598}, "F1": {"Vzz_1e21_V_per_m2": 8.1, "asymmetry": 0.13}, "F2": {"Vzz_1e21_V_per_m2": -4.2, "asymmetry": 0.07}, "F3": {"Vzz_1e21_V_per_m2": 5.1, "asymmetry": 0.33}}}, "structure": {"cell": {"a": 4.124, "b": 6.981, "c": 8.601}, "sites": [["Ag", "2a", 0, 0, 0], ["Hf", "2c", 0.5, 0.5, 0], ["F", "2d", 0.5, 0, 0.5], ["F", "4h", 0, 0.284, 0.5], ["F", "4i", 0, 0, 0.2711]], "relaxed_in": "r²SCAN", "starting_structure": "a calculated one from the Alexandria database"}, "ground_state": {"method": "r²SCAN", "program": "dft", "energy_above_hull_meV_per_atom": 86, "magnetic_order": "none"}, "run_times": {"this_property": ["r²SCAN single point with electric field gradients (7 atoms, 360 k-points): 10 s on 4 vCPUs (AMD EPYC)."]}}